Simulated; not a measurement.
{"formula": "LuBi3O6", "space_group": "R-3", "property": "orbital make-up of the electronic states", "method": {"name": "r²SCAN, with Löwdin's projections of the states", "program": "our DFT code", "known_error": "In our tests on 61 crystals, our DFT code and VASP agreed within 0.05 eV on a centre and 1 point on a share nine times in ten, but another choice of orbitals often changes a share by 10 to 60% of itself, and typically moves a centre by 0.1 eV, or by 0.3 for an early metal's d and 0.7 for a metal's p."}, "notes": ["Our DFT code projects the states on free atoms' orbitals, made orthogonal by Löwdin's method, and our own script averages over energy, so counts and shares are approximate.", "A shell's centre is the mean energy of the middle 80% of its filled states, over all its element's atoms, and its marks are the means around their 10% and 90% points. Its count includes its share of the bonds, so a formally empty shell has one too.", "What a shell has below the lowest energy that is counted, as in the 2s bands of N, O and F, is left out, so its count can be short.", "Energies are from the valence-band top, and states are counted down to −12 eV, or −17 for Bi 6s. A shell may have gaps between its marks, so its centre is a mean and needn't be a level. Weight in a distant band can pull a mark far out, and the centre too.", "The shares of the highest filled and the lowest empty state are means over any states that are degenerate with them. Those within 0.3 eV can differ, since a flatter band nearby can outweigh that state.", "The rest of the states lies in shells that aren't named, such as most elements' outer s, or in no orbital, as between the atoms. Most metals' empty p shells aren't projected on, so their neighbours' counts and shares take in part of that weight.", "The d shell of Lu is wide enough to take in part of the neighbours' states, so its weight in the filled states can be too high.", "r²SCAN puts Lu's filled 4f levels too high, so their centre is too shallow, and their share of the highest filled states can be too high.", "These states are calculated without spin–orbit coupling, which would split Bi 6p and Lu 4f.", "The remaining notes are on the crystal's structure and ground state.", "With spin–orbit coupling a gap in r²SCAN is usually too narrow, so it needn't be nearer the real one than the gap without."], "structure": {"cell": {"a": 10.336, "c": 10.951}, "sites": [["Lu", "3a", 0, 0, 0], ["Lu", "3b", 0, 0, 0.5], ["Bi", "18f", 0.0494, 0.257, 0.2058], ["O", "18f", 0.021, 0.1737, 0.869], ["O", "18f", 0.0526, 0.202, 0.3921]], "relaxed_in": "r²SCAN", "starting_structure": "a calculated one from the Materials Project"}, "values": {"filled_shells": {"Lu 5d": {"electrons_per_atom": 1.2, "centre_eV": -3.22, "lower_mark_eV": -7.2, "upper_mark_eV": -1.2}, "Lu 4f": {"electrons_per_atom": 14.0, "centre_eV": -2.1, "lower_mark_eV": -2.5, "upper_mark_eV": -1.5}, "Bi 6s": {"electrons_per_atom": 1.7, "centre_eV": -8.27, "lower_mark_eV": -10.0, "upper_mark_eV": -0.7}, "Bi 6p": {"electrons_per_atom": 1.4, "centre_eV": -3.61, "lower_mark_eV": -4.7, "upper_mark_eV": -1.4}, "O 2p": {"electrons_per_atom": 5.0, "centre_eV": -2.5, "lower_mark_eV": -4.9, "upper_mark_eV": -0.8}}, "shares_within_0.3_eV_of_the_valence_band_top_percent": {"O 2p": 72, "Bi 6s": 16, "Bi 6p": 6, "Lu 4f": 3, "Lu 5d": 2, "the rest": 2}, "shares_within_0.3_eV_of_the_conduction_band_bottom_percent": {"Bi 6p": 69, "O 2p": 13, "Lu 5d": 2, "Bi 6s": 1, "the rest": 15}, "shares_of_the_highest_filled_state_percent": {"O 2p": 75, "Bi 6s": 16, "Lu 4f": 4, "Bi 6p": 3, "the rest": 2}, "shares_of_the_lowest_empty_state_percent": {"Bi 6p": 68, "O 2p": 15, "Bi 6s": 1, "the rest": 16}}, "ground_state": {"method": "r²SCAN", "program": "our DFT code", "energy_above_hull_meV_per_atom": 67, "magnetic_order": "none"}, "notes_on_the_results": {"notes": ["The remaining notes are on the crystal's structure and ground state.", "Without spin–orbit coupling, a wide gap in r²SCAN of an oxide of Bi is typically within about 10% of the measured edge of absorption."]}, "run_times": {"this_property": ["Our DFT code, r²SCAN single point with density of states (20 atoms, 4×4×4 k-mesh, 8×8×8 k-mesh for the density of states): 25 s on 16 vCPUs (AMD EPYC)."]}}